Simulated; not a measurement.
{"formula": "Pb2YNpO6", "space_group": "P2_1/c", "property": "electric field gradients and quadrupole couplings", "method": {"name": "r²SCAN+U (U = 1 eV on Np)", "program": "dft", "known_error": "In our tests on 74 crystals, none a known magnet or with a U, 83 quadrupole couplings lay typically 10% from the measured ones, but small ones can be far off, and in four salts with nearly degenerate d orbitals Fe's Mössbauer splittings were mostly 1.6 to 3 times too large."}, "notes": ["The gradients are for atoms at rest. Vzz is the tensor's principal value of largest size. A coupling is the size of eQVzz/h, for the isotope's tabulated quadrupole moment Q (Stone, IAEA, INDC(NDS)-0833, 2021). A site's number counts its element's sites in the structure's order.", "Spin–orbit coupling is left out, which can move the gradients at and beside Pb and Np. In our tests it moved some heavy elements' by next to nothing, and Bi's in Bi₂Se₃ by over half.", "We haven't compared a gradient at Pb with measurement, so the known error doesn't cover it.", "The gradients are those of the magnetic state, whose order, uneven filling of the orbitals or slight distortion can give a site a gradient or an asymmetry that the structure's symmetry forbids. Where it makes a site's atoms differ, the largest is given. An NQR line leaves out the hyperfine field of that order, which would split it.", "The remaining notes are on the crystal's structure and ground state.", "The ground state's moments on neptunium are the spins alone, without the orbital moments that spin–orbit coupling brings. The real moments on neptunium, and their order, may be quite different, or they may vanish.", "With spin–orbit coupling a gap in r²SCAN+U is usually too narrow, so it needn't be nearer the real one than the gap without.", "r²SCAN+U can choose the wrong magnetic order, or give one to a crystal that really has none."], "caution": "Some of these results are doubtful; see the notes after them.", "values": {"sites": {"Pb": {"Vzz_1e21_V_per_m2": -14.1, "asymmetry": 0.5}, "Y": {"Vzz_1e21_V_per_m2": -7.26, "asymmetry": 0.91}, "Np": {"Vzz_1e21_V_per_m2": null}, "O1": {"Vzz_1e21_V_per_m2": 2.92, "asymmetry": 0.56, "Vzz_axis": "at 89° to its shortest bond (to Np)", "isotope": "17O", "quadrupole_coupling_size_MHz": 1.81, "highest_NQR_line_MHz": 0.515}, "O2": {"Vzz_1e21_V_per_m2": -1.55, "asymmetry": 0.7, "Vzz_axis": "at 83° to its shortest bond (to Np)", "isotope": "17O", "quadrupole_coupling_size_MHz": 0.96, "highest_NQR_line_MHz": 0.267}, "O3": {"Vzz_1e21_V_per_m2": 3.22, "asymmetry": 0.43, "Vzz_axis": "at 77° to its shortest bond (to Y)", "isotope": "17O", "quadrupole_coupling_size_MHz": 1.99, "highest_NQR_line_MHz": 0.578}}}, "structure": {"cell": {"a": 5.926, "b": 6.082, "c": 10.672, "beta": 124.61}, "sites": [["Pb", "4e", 0.2492, 0.0467, 0.7274], ["Y", "2a", 0, 0, 0], ["Np", "2d", 0.5, 0, 0.5], ["O", "4e", 0.1621, 0.1771, 0.4816], ["O", "4e", 0.279, 0.721, 0.4649], ["O", "4e", 0.3371, 0.035, 0.2506]], "relaxed_in": "r²SCAN+U (U = 1 eV on Np)", "starting_structure": "a calculated one from the Alexandria database"}, "ground_state": {"method": "r²SCAN+U", "program": "dft", "energy_above_hull_meV_per_atom": 80, "magnetic_order": "antiferromagnetic"}, "notes_on_the_results": {"notes": ["In 10²¹ V/m², Vzz comes out as −26.2 (asymmetry 0.58) at Np. That isn't given as a value, since the f shell may be partly filled, and this calculation can't be relied on for which of its orbitals are filled.", "By Löwdin's projections, O1's p orbital along the axis of Vzz holds 1.61 electrons, and the two across it 1.65 each on average; O2's p orbital along the axis of Vzz holds 1.65 electrons, and the two across it 1.59 each on average; O3's p orbital along the axis of Vzz holds 1.60 electrons, and the two across it 1.67 each on average. These counts move charge from anions to cations, so they compare only between sites with like neighbours, and to about 0.03 electron. In our tests an imbalance of under 0.2 electron followed the gradient poorly.", "Where the asymmetry is near 1, Vzz's sign and axis say little.", "The remaining notes are on the crystal's structure and ground state.", "The electrons with a U may settle in several states, and this is the lowest that a search found in this cell.", "The ground state's band edges weren't searched for again with spin–orbit coupling, so its gap with that may be too wide."]}, "run_times": {"this_property": ["r²SCAN+U single point with electric field gradients (40 atoms, 60 k-points, spin-polarised): 48 s on 16 vCPUs (Intel Xeon).", "r²SCAN+U single point (40 atoms, 60 k-points, spin-polarised): 91 s on 16 vCPUs (Intel Xeon).", "Together these used 37 vCPU-minutes."]}}